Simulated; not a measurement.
{"formula": "Ba8As5I", "space_group": "I-4", "property": "electric field gradients and quadrupole couplings", "method": {"name": "r²SCAN+rVV10", "program": "dft", "known_error": "In our tests on 74 crystals, 83 quadrupole couplings of various elements lay typically 10% from the measured ones, and within 25% four times in five, though small ones can be far off."}, "notes": ["The gradients are for atoms at rest. Vzz is the tensor's principal value of largest size. A coupling is the size of eQVzz/h, for the isotope's tabulated quadrupole moment Q (Stone, IAEA, INDC(NDS)-0833, 2021). A site's number counts its element's sites in the structure's order.", "Spin–orbit coupling is left out, which can move the gradients at and beside I. In our tests it moved some heavy elements' by next to nothing, and Bi's in Bi₂Se₃ by over half.", "The remaining notes are on the crystal's structure and ground state.", "The gap in r²SCAN+rVV10 is typically 20 to 30% too narrow, by our tests."], "caution": "Some of these results are doubtful; see the notes after them.", "values": {"sites": {"Ba1": {"Vzz_1e21_V_per_m2": 5.69, "asymmetry": 0.36, "isotope": "137Ba", "quadrupole_coupling_size_MHz": 32.5, "highest_NQR_line_MHz": 16.6}, "Ba2": {"Vzz_1e21_V_per_m2": -9.36, "asymmetry": 1.0, "isotope": "137Ba", "quadrupole_coupling_size_MHz": 53.4, "highest_NQR_line_MHz": 30.8}, "As1": {"Vzz_1e21_V_per_m2": 5.42, "asymmetry": 0.0, "isotope": "75As", "quadrupole_coupling_size_MHz": 40.8, "highest_NQR_line_MHz": 20.4}, "As2": {"Vzz_1e21_V_per_m2": 4.81, "asymmetry": 0.75, "isotope": "75As", "quadrupole_coupling_size_MHz": 36.1, "highest_NQR_line_MHz": 19.7}, "I": {"Vzz_1e21_V_per_m2": 3.04, "asymmetry": 0.0, "Vzz_axis": "along c", "isotope": "127I", "quadrupole_coupling_size_MHz": 50.5, "highest_NQR_line_MHz": 15.2}}}, "structure": {"cell": {"a": 10.047, "c": 9.964}, "sites": [["Ba", "8g", 0.0667, 0.3095, 0.9334], ["Ba", "8g", 0.0803, 0.1633, 0.3097], ["As", "2a", 0, 0, 0], ["As", "8g", 0.1328, 0.2454, 0.6228], ["I", "2c", 0, 0.5, 0.25]], "relaxed_in": "r²SCAN+rVV10", "starting_structure": "a calculated one from the Alexandria database"}, "ground_state": {"method": "r²SCAN+rVV10", "program": "dft", "energy_above_hull_meV_per_atom": 0, "magnetic_order": "none"}, "notes_on_the_results": {"notes": ["By Löwdin's projections, I's p orbital along the axis of Vzz holds 1.74 electrons, and the two across it 1.74 each on average. These counts move charge from anions to cations, so they compare only between sites with like neighbours, and to about 0.03 electron. In our tests an imbalance of under 0.2 electron followed the gradient poorly.", "Where the asymmetry is near 1, Vzz's sign and axis say little."]}, "run_times": {"this_property": ["r²SCAN+rVV10 single point with electric field gradients (14 atoms, 72 k-points): 31 s on 4 vCPUs (Intel Xeon).", "r²SCAN+rVV10 single point (14 atoms, 72 k-points): 82 s on 4 vCPUs (Intel Xeon).", "Together these used 7.5 vCPU-minutes."]}}